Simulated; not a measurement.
{"formula": "C16H16", "space_group": "P-4n2", "property": "band gap", "method": {"name": "HSE06, without phonons or spin–orbit coupling, but for the values that name the coupling", "program": "dft", "known_error": "In our tests on crystals of molecules or rare-gas atoms, HSE06's gap was 2 to 4.6 eV narrower than our G₀W₀'s and 3.8 narrower than one measured band gap, though 0.3 above one edge of absorption."}, "notes": ["HSE06's band edges were sought on its k-mesh, at points where the ground state's bands lie at or near their edges, and where its own levels pointed to a narrower gap. So a place that symmetry doesn't fix is usually taken from those bands, and is only rough.", "Coordinates of k are in the reciprocal axes of the conventional cell."], "caution": "The crystal's structure or ground state is in some doubt; see the notes after the results.", "structure": {"cell": {"a": 7.583, "c": 9.091}, "sites": [["C", "8i", 0.03, 0.2422, 0.1799], ["C", "8i", 0.0366, 0.247, 0.3326], ["C", "8i", 0.0606, 0.414, 0.9444], ["C", "8i", 0.124, 0.3643, 0.0954], ["H", "8i", 0.0167, 0.6941, 0.8982], ["H", "8i", 0.0602, 0.3292, 0.63], ["H", "8i", 0.053, 0.8352, 0.3958], ["H", "8i", 0.0647, 0.8437, 0.1261]], "relaxed_in": "r²SCAN+rVV10", "starting_structure": "a measured one from the Crystallography Open Database"}, "values": {"band_gap_eV": 4.2, "gap_type": "indirect, but nearly direct", "valence_top_at": "near k = (0.33, 0, 0)", "conduction_bottom_at": "A", "least_direct_gap_eV": 4.22, "least_direct_gap_at": "A", "band_gap_with_spin_orbit_eV": 4.2}, "ground_state": {"method": "r²SCAN+rVV10", "program": "dft", "energy_above_hull_meV_per_atom": 155, "band_gap_eV": 3.46, "magnetic_order": "none"}, "notes_on_the_results": {"notes": ["Spin–orbit coupling doesn't change the gap in r²SCAN on this structure, and so is taken not to change HSE06's.", "The remaining notes are on the crystal's structure and ground state.", "Another structure of this formula, one from the Materials Project in space group P-3m1, whose strongest bonds, judged by their lengths, form layers, lies 116 meV per atom below the crystal."]}, "run_times": {"this_property": ["HSE06 single point with band energies (64 atoms, 18 k-points, bands at 4 k-points): 29 s on 16 vCPUs (Intel Xeon).", "r²SCAN single point (64 atoms, 3×3×3 k-mesh): 23 s on 4 vCPUs (Intel Xeon).", "r²SCAN single point (64 atoms, 72 k-points): 18 s on 16 vCPUs (Intel Xeon).", "r²SCAN single point with band energies, 3 runs (64 atoms, 3×3×3 k-mesh): from 11 s (bands at 6 k-points) to 21 s (bands at 30 k-points) on 16 vCPUs (Intel Xeon), summing to 44 s.", "r²SCAN+SOC single point with band energies (64 atoms, 3×3×3 k-mesh, with a search for the band edges over many further k-points): 2.3 min on 16 vCPUs (Intel Xeon).", "Together these used 63 vCPU-minutes.", "Of these, the runs added for a study of the band edges with spin–orbit coupling (methods run: r²SCAN, r²SCAN+SOC) used 55 vCPU-minutes.", "A calculation may also rest on runs that weren't added for it."]}}